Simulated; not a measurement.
{"material": "amorphous SiO₂/largely crystalline HfO₂ with an oxide layer of 75% Dy and 25% Tl", "family": "dipole layers between amorphous silica and largely crystalline hafnia", "design": {"dopant": "Tl", "codopant": "Dy", "share": 75}, "added_cations_1e14_per_cm2": {"Dy": 5.44, "Tl": 1.81}, "method": "Learned potentials made this structure. NEP89 quenched the two films, and PET-MAD relaxed them, and then, with every mass set to 25 u, melted the middle of the stack at 5000 K, held it at 3200 K for 4.5 ps, cooled it to 1400 K in 9 ps and then to 100 K, and relaxed it. r²SCAN in our DFT code at 500 eV (PAW, Γ point, dipole correction) then relaxed it for up to 12 steps, towards 0.12 eV/Å. Atoms tagged 0 stayed where the potentials put them, and those tagged 2 moved as one body. The undoped stacks' and crystalline oxides' values were calculated beforehand in our DFT code, with the same PAW files. A threshold shift is the vacuum step of a blank, which is the same stack with a layer of HfO₂, less this stack's. The learned potential is poor for open 4f shells, so it melted Y in place of Dy, and only the DFT relaxation tells the two apart. There Dy is trivalent, with its 4f electrons held in the core, so their levels are left out of the gap.", "check_against_measurements": "This method missed its check: for six elements, differences between mean shifts were 0.32 V off, where 0.25 was allowed and predicting no change gives 0.44. That supports a large change's direction, and not its size. The other quantities are unchecked. Measured with Dy alone, in other stacks: about −0.25 V from a 1 nm cap, of which an unknown share reached the interface (Van Elshocht et al., Journal of Vacuum Science and Technology B 27, 209, 2009). No measured shift was compared for Tl.", "limits": "There is no silicon channel, gate metal or fixed charge, and the layer was put at the interface by hand. The potentials have no explicit long-range electrostatics. PET-MAD's energies favour large dipoles more than r²SCAN's do, so it probably exaggerates differences between layers. The slab's free faces can set its gap. The melt's height is fixed by an assumed volume for each oxide, which the added thickness mostly repeats.", "note": "This is one small glass. Its step scatters from glass to glass by 0.6 to 1.2 V, depending on the layer, so only the mean of many is a prediction. A state's shares are as our DFT code divides it among the atoms, and another division would give other shares.", "caution": "Some of these results are doubtful; see the notes after them.", "zero_of_the_shifts": "The blank only adds HfO₂ to HfO₂, which should shift nothing, yet its vacuum step lies 0.26 ± 0.05 V from that of the stack with no layer, for an unknown cause. So the zero of these shifts is unsure by about that much, and those from the blank were mostly more negative than the measured ones.", "threshold_shift_of_all_cells_V": {"mean": -0.504, "standard_error": 0.078, "cells": 124, "mean_from_the_stack_with_no_layer": -0.222}, "r2SCAN": {"vacuum_step_hafnia_less_silica_eV": -1.764, "slab_gap_eV": 4.064, "highest_filled_state_shares": {"Si": 0.01, "O": 0.73, "Hf": 0.02, "Dy": 0.02, "Tl": 0.22}, "lowest_empty_state_shares": {"Si": 0.0, "O": 0.41, "Hf": 0.59, "Dy": 0.0, "Tl": 0.0}, "threshold_shift_V": 0.148, "largest_force_left_eV_per_angstrom": 0.566, "dopants": {"Dy": {"effective_coordination_number": 5.64, "oxygen_bond_angstrom": 2.264, "share_of_its_oxygens_on_Si": 0.41, "share_of_its_oxygens_on_Hf": 0.83}, "Tl": {"effective_coordination_number": 5.21, "oxygen_bond_angstrom": 2.847, "share_of_its_oxygens_on_Si": 0.62, "share_of_its_oxygens_on_Hf": 0.62}}, "Si_O_Si_bridges": 41, "oxygens_on_one_Si": 14, "O_O_bonds": 0}, "structure_from_the_learned_potentials": {"cell_angstrom": [10.5, 10.5, 29.0], "elements": "Si O Si O O O O O O Si O O O O Si Si O Si O Si O O O O Si O Si Si O O Si O O Si Si Si O O O Si O Si O O O Si Si Si Si O O O O O O O O O O O Si Si O O Si O O Si O O O O Hf O O O O O O O O O O O Hf Hf Hf O Hf O O O O O Hf Hf O O Hf O Hf O O O Hf O O O O Hf Hf O O Hf O O O O Hf Hf O O Hf Hf O O Hf O O Hf O O O Hf Hf O O O Hf O Hf O Hf O Dy Tl Tl Dy O O O Dy O O Dy O Dy O O Dy O O", "tags": "111010101100101011100001100001100000100110101101111001101110001000011100111121222112111212221112212122221211222122212111211211122111122112212222111111111111111111", "positions_angstrom": [[3.993, 9.751, 11.404], [2.054, 2.427, 10.452], [9.916, 1.452, 11.907], [9.895, 1.526, 6.156], [3.991, 0.665, 10.628], [2.95, 8.216, 5.434], [0.562, 1.527, 13.082], [3.954, 6.67, 8.859], [9.287, 2.965, 11.874], [4.253, 8.891, 15.167], [7.539, 0.433, 5.387], [5.524, 9.154, 5.359], [1.272, 7.151, 11.943], [8.316, 4.594, 7.799], [6.736, 8.916, 10.753], [4.426, 3.384, 8.682], [6.749, 2.702, 12.588], [7.214, 4.523, 8.956], [7.45, 4.87, 17.468], [0.412, 2.685, 6.699], [1.203, 8.597, 7.345], [1.874, 0.763, 8.323], [1.94, 2.366, 6.282], [7.292, 5.955, 9.701], [8.109, 6.289, 11.051], [10.326, 4.081, 6.134], [7.068, 9.426, 5.829], [8.041, 10.284, 8.429], [0.317, 2.795, 8.328], [5.928, 8.195, 9.569], [1.133, 5.795, 16.948], [9.375, 7.399, 7.379], [2.1, 6.208, 6.928], [9.219, 7.242, 5.762], [4.06, 9.236, 6.088], [2.875, 1.327, 7.133], [1.177, 4.319, 16.222], [3.12, 4.274, 8.353], [8.546, 5.795, 5.437], [7.751, 3.513, 11.685], [2.994, 9.749, 12.669], [1.636, 7.568, 6.155], [7.674, 7.798, 11.492], [5.764, 4.244, 8.328], [7.514, 3.405, 10.084], [3.546, 2.147, 11.07], [8.265, 1.59, 6.264], [4.416, 8.166, 9.055], [0.585, 6.852, 10.538], [4.532, 3.148, 10.278], [7.632, 10.057, 9.983], [0.289, 7.352, 5.229], [3.415, 0.221, 6.09], [9.69, 6.066, 10.856], [3.493, 8.721, 10.264], [9.588, 9.929, 8.093], [7.718, 5.116, 12.137], [3.69, 2.22, 12.676], [8.899, 0.469, 12.706], [7.849, 1.303, 7.843], [10.303, 8.498, 8.143], [2.657, 5.803, 8.403], [1.491, 5.968, 9.516], [7.112, 9.356, 7.461], [8.732, 4.411, 6.256], [4.313, 8.902, 7.64], [8.168, 8.371, 5.228], [1.03, 1.744, 9.373], [10.433, 1.067, 10.399], [0.086, 8.158, 9.69], [4.19, 2.051, 7.779], [7.878, 3.098, 5.763], [0.921, 2.439, 16.989], [2.756, 9.551, 15.325], [2.118, 8.488, 18.224], [1.968, 0.498, 17.878], [0.835, 4.288, 23.771], [4.19, 8.503, 19.774], [4.337, 4.288, 23.772], [0.836, 9.537, 23.772], [9.588, 1.879, 21.762], [4.262, 5.504, 20.095], [7.926, 0.544, 20.177], [7.836, 9.536, 23.771], [6.053, 1.39, 19.46], [4.495, 3.0, 16.966], [6.154, 8.43, 19.982], [4.338, 9.537, 23.772], [2.644, 9.97, 19.469], [6.087, 9.854, 21.952], [6.085, 1.881, 21.762], [9.588, 9.854, 21.951], [7.812, 0.63, 15.617], [8.268, 8.249, 19.725], [9.594, 0.568, 14.616], [2.586, 8.386, 23.342], [4.333, 7.097, 23.709], [5.889, 1.527, 17.428], [9.588, 3.137, 23.344], [9.634, 2.562, 15.486], [4.337, 5.722, 22.242], [7.839, 4.288, 23.772], [7.839, 7.095, 23.712], [4.338, 1.847, 23.719], [1.126, 9.452, 16.707], [2.586, 4.606, 21.953], [9.918, 2.649, 18.292], [3.576, 2.16, 15.422], [9.588, 4.601, 21.949], [6.087, 3.137, 23.345], [9.588, 8.386, 23.343], [5.298, 10.132, 14.834], [0.837, 7.095, 23.716], [4.338, 0.475, 22.246], [2.581, 7.132, 21.758], [0.107, 9.265, 14.773], [0.838, 1.846, 23.718], [2.604, 2.986, 18.034], [6.54, 9.826, 16.569], [9.411, 9.832, 19.6], [2.589, 1.884, 21.764], [4.046, 7.626, 14.218], [9.341, 3.642, 19.973], [2.587, 3.139, 23.346], [7.447, 2.947, 19.256], [0.787, 10.39, 20.208], [2.726, 4.228, 19.578], [6.088, 4.604, 21.954], [6.088, 7.13, 21.76], [6.18, 4.75, 19.073], [6.352, 9.897, 18.606], [0.77, 4.32, 20.154], [1.611, 7.023, 15.964], [7.838, 0.472, 22.244], [0.836, 5.724, 22.242], [8.049, 5.252, 20.114], [6.059, 3.264, 15.548], [7.837, 1.845, 23.714], [0.838, 0.474, 22.245], [4.808, 8.509, 16.652], [7.839, 5.721, 22.242], [9.59, 7.13, 21.76], [6.087, 8.387, 23.342], [2.588, 9.858, 21.955], [5.564, 1.831, 14.044], [6.145, 5.91, 14.902], [10.456, 4.413, 13.879], [7.895, 2.8, 16.778], [0.889, 0.873, 15.722], [7.575, 8.244, 16.358], [9.857, 9.632, 17.717], [3.891, 7.04, 18.114], [5.6, 9.501, 11.773], [6.146, 6.872, 18.797], [2.41, 0.945, 14.037], [4.752, 4.956, 17.417], [8.306, 6.902, 17.861], [2.174, 5.657, 18.257], [10.187, 6.085, 17.537], [1.841, 7.948, 13.814], [4.305, 0.567, 20.139], [4.861, 3.118, 19.237]]}, "structure_after_r2SCAN": {"cell_angstrom": [10.5, 10.5, 29.0], "elements": "Si O Si O O O O O O Si O O O O Si Si O Si O Si O O O O Si O Si Si O O Si O O Si Si Si O O O Si O Si O O O Si Si Si Si O O O O O O O O O O O Si Si O O Si O O Si O O O O Hf O O O O O O O O O O O Hf Hf Hf O Hf O O O O O Hf Hf O O Hf O Hf O O O Hf O O O O Hf Hf O O Hf O O O O Hf Hf O O Hf Hf O O Hf O O Hf O O O Hf Hf O O O Hf O Hf O Hf O Dy Tl Tl Dy O O O Dy O O Dy O Dy O O Dy O O", "tags": "111010101100101011100001100001100000100110101101111001101110001000011100111121222112111212221112212122221211222122212111211211122111122112212222111111111111111111", "positions_angstrom": [[4.007, 9.752, 11.382], [2.086, 2.448, 10.434], [10.005, 1.484, 11.868], [9.895, 1.526, 6.156], [3.99, 0.66, 10.598], [2.95, 8.216, 5.434], [0.672, 1.617, 13.022], [3.954, 6.67, 8.859], [9.371, 3.0, 11.817], [4.359, 8.953, 15.093], [7.539, 0.433, 5.387], [5.524, 9.154, 5.359], [1.27, 7.186, 11.94], [8.316, 4.594, 7.799], [6.744, 8.906, 10.745], [4.426, 3.384, 8.682], [6.845, 2.634, 12.506], [7.215, 4.527, 8.947], [7.738, 5.163, 17.279], [0.412, 2.685, 6.699], [1.203, 8.597, 7.345], [1.874, 0.763, 8.323], [1.94, 2.366, 6.282], [7.294, 5.953, 9.703], [8.117, 6.284, 11.047], [10.326, 4.081, 6.134], [7.068, 9.426, 5.829], [8.041, 10.284, 8.429], [0.317, 2.795, 8.328], [5.935, 8.184, 9.563], [1.176, 5.935, 17.097], [9.375, 7.399, 7.379], [2.1, 6.208, 6.928], [9.219, 7.242, 5.762], [4.06, 9.236, 6.088], [2.875, 1.327, 7.133], [1.179, 4.594, 16.184], [3.12, 4.274, 8.353], [8.546, 5.795, 5.437], [7.816, 3.508, 11.64], [3.011, 9.749, 12.649], [1.636, 7.568, 6.155], [7.674, 7.788, 11.498], [5.764, 4.244, 8.328], [7.555, 3.404, 10.052], [3.577, 2.145, 11.049], [8.265, 1.59, 6.264], [4.425, 8.161, 9.048], [0.591, 6.868, 10.534], [4.562, 3.15, 10.271], [7.643, 10.046, 9.984], [0.289, 7.352, 5.229], [3.415, 0.221, 6.09], [9.701, 6.072, 10.855], [3.503, 8.716, 10.256], [9.588, 9.929, 8.093], [7.749, 5.097, 12.126], [3.759, 2.225, 12.647], [9.014, 0.499, 12.672], [7.849, 1.303, 7.843], [10.303, 8.498, 8.143], [2.657, 5.803, 8.403], [1.5, 5.971, 9.528], [7.112, 9.356, 7.461], [8.732, 4.411, 6.256], [4.313, 8.902, 7.64], [8.168, 8.371, 5.228], [1.055, 1.757, 9.359], [10.482, 1.052, 10.373], [0.086, 8.167, 9.69], [4.19, 2.051, 7.779], [7.878, 3.098, 5.763], [1.108, 2.656, 16.827], [2.876, 9.61, 15.298], [2.339, 8.642, 18.195], [2.283, 0.628, 17.744], [1.118, 4.515, 23.617], [4.474, 8.726, 19.676], [4.62, 4.515, 23.617], [1.119, 9.764, 23.617], [9.871, 2.106, 21.608], [4.538, 5.749, 19.94], [8.166, 0.788, 20.014], [8.12, 9.763, 23.616], [6.322, 1.663, 19.317], [4.653, 3.196, 16.848], [6.433, 8.686, 19.862], [4.621, 9.763, 23.617], [2.926, 10.171, 19.361], [6.37, 10.081, 21.797], [6.368, 2.108, 21.608], [9.871, 10.08, 21.796], [7.882, 0.839, 15.482], [8.52, 8.511, 19.62], [9.716, 0.692, 14.56], [2.869, 8.613, 23.188], [4.616, 7.323, 23.555], [6.041, 1.753, 17.289], [9.871, 3.364, 23.19], [9.799, 2.708, 15.34], [4.62, 5.948, 22.087], [8.122, 4.514, 23.618], [8.122, 7.322, 23.558], [4.621, 2.074, 23.564], [1.307, 9.592, 16.688], [2.87, 4.833, 21.799], [10.129, 2.866, 18.099], [3.654, 2.319, 15.358], [9.871, 4.828, 21.795], [6.37, 3.363, 23.191], [9.871, 8.613, 23.188], [5.362, 10.208, 14.696], [1.12, 7.322, 23.561], [4.622, 0.701, 22.092], [2.864, 7.359, 21.604], [0.295, 9.438, 14.644], [1.121, 2.073, 23.563], [2.772, 3.209, 17.898], [6.678, 9.986, 16.436], [9.668, 10.104, 19.51], [2.872, 2.111, 21.609], [4.034, 7.635, 14.252], [9.709, 4.339, 19.443], [2.87, 3.365, 23.192], [7.675, 3.261, 19.031], [1.06, 10.638, 20.05], [3.055, 4.384, 19.489], [6.371, 4.831, 21.799], [6.371, 7.356, 21.605], [6.43, 5.002, 18.904], [6.598, 10.134, 18.452], [1.116, 4.516, 20.081], [1.23, 7.261, 16.145], [8.121, 0.698, 22.09], [1.12, 5.95, 22.088], [8.218, 5.653, 19.943], [6.176, 3.461, 15.404], [8.12, 2.072, 23.559], [1.122, 0.701, 22.091], [4.992, 8.63, 16.558], [8.122, 5.948, 22.088], [9.873, 7.356, 21.606], [6.37, 8.614, 23.187], [2.871, 10.085, 21.8], [5.646, 1.914, 14.006], [6.317, 6.056, 14.837], [10.768, 4.439, 13.55], [8.043, 3.027, 16.602], [1.006, 1.001, 15.688], [7.787, 8.469, 16.201], [10.03, 9.733, 17.632], [4.133, 7.232, 18.09], [5.606, 9.5, 11.758], [6.418, 7.147, 18.626], [2.504, 0.977, 14.019], [4.981, 5.159, 17.294], [8.529, 7.211, 17.757], [2.422, 5.843, 18.176], [10.346, 5.9, 18.082], [1.837, 8.036, 13.789], [4.596, 0.792, 19.992], [5.063, 3.358, 19.135]]}, "notes_on_the_results": {"known_limit": "Where our DFT code holds a lanthanide's 4f shell in the core, it uses pslibrary's PAW files with an added f projector. That projector was set by agreement with VASP, so a repeat in VASP isn't wholly independent. "}, "run_times": ["melt and quench of 2 cells with the learned potential PET-MAD, 64 runs (162 atoms): 2,609 to 7,715 s each on 4 vCPUs (AMD EPYC, Intel Xeon).", "r²SCAN relaxation in our DFT code, 124 runs (162 atoms): 99 to 851 s each on 16 vCPUs (AMD EPYC, Intel Xeon).", "HSE06 single point in our DFT code, 4 runs (162 atoms): 441 to 795 s each on 16 vCPUs (AMD EPYC, Intel Xeon)."]}